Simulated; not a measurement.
{"formula": "Hf2ON2", "space_group": "Cc", "property": "Bader charges", "method": {"name": "r²SCAN, with Bader's analysis of the density", "program": "our DFT code", "known_error": "In our tests on over 100 crystals, our DFT code's and VASP's mean charges of an element differed by 0.01 e in the median, and by about 0.3 e at most, in perchlorates, where our DFT code's match a calculation with all the electrons."}, "notes": ["A Bader charge is not an oxidation state: in a salt it's usually smaller, and in an alloy it also counts how the atoms share the space.", "Our own script averages the atoms' charges, and gives any maximum of the density on a bond between two like atoms of a non-metal or metalloid to those atoms.", "The values leave out spin–orbit coupling.", "The remaining notes are on the crystal's structure and ground state.", "The gap in r²SCAN is typically 20 to 30% too narrow, by our tests."], "values": {"mean_charges_e": {"Hf": 2.5, "O": -1.42, "N": -1.8}, "mean_basin_volumes_Å3": {"Hf": 10.7, "O": 13.0, "N": 14.2}}, "structure": {"cell": {"a": 9.349, "b": 5.507, "c": 5.834, "beta": 123.27}, "sites": [["Hf", "4a", 0, 0.2315, 0], ["Hf", "4a", 0.2079, 0.261, 0.6431], ["O", "4a", 0.4442, 0.0953, 0.8359], ["N", "4a", 0.0924, 0.0471, 0.808], ["N", "4a", 0.2435, 0.4001, 0.3252]], "relaxed_in": "r²SCAN", "starting_structure": "a calculated one from the Materials Project"}, "ground_state": {"method": "r²SCAN", "program": "our DFT code", "energy_above_hull_meV_per_atom": 73, "magnetic_order": "none"}, "notes_on_the_results": {"notes": ["The remaining notes are on the crystal's structure and ground state.", "The crystal lies 73 meV per atom above another structure of this formula, one from the Materials Project in space group P1."]}, "run_times": {"this_property": ["Our DFT code, r²SCAN single point with Bader charges (10 atoms, 336 k-points): 43 s on 4 vCPUs (AMD EPYC)."]}}